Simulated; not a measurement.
{"formula": "Ca4Rh2Ag", "space_group": "I4/mmm", "property": "optical response and colour of a metal", "method": {"name": "r²SCAN", "program": "dft", "known_error": "In our tests on 21 metals, its reflectance near 633 nm missed the measured one by 4 percentage points in the median, but by 19 to 28 in copper, TiN and AuAl₂, and in an earlier test by 38 in VN."}, "notes": ["The spectrum is that of independent particles, without local fields or spin–orbit coupling. The free electrons' damping isn't calculated, but taken as 0.1 eV. The transitions between bands are smeared by 0.1 eV, and their lifetimes, which would smooth peaks and dips, are left out.", "A reflectance is a flat surface's at normal incidence, and the colour is that of its mirror reflection in daylight. They and ε are means over polarisations. The film is free-standing and has that mean ε, and the sunlight is AM1.5G. The sphere is far smaller than the wavelength, and a value for a range is a mean over photon energy.", "The lowest plasmon is taken as the first energy at which ε₁ rises through zero with an ε₂ under 2, or under 5 if that zero is sharp. The strongest peak of energy loss can lie far higher. Over 8 eV ε₁ often grazes zero, so the plasmon can be many eV wide, and another zero could have counted. Its energy hasn't been tested against measurement."], "structure": {"cell": {"a": 7.059, "c": 6.822}, "sites": [["Ca", "8f", 0.25, 0.25, 0.25], ["Rh", "4c", 0, 0.5, 0], ["Ag", "2a", 0, 0, 0]], "relaxed_in": "r²SCAN", "starting_structure": "a calculated one from the Alexandria database"}, "values": {"unscreened_plasma_energy_of_free_electrons_eV": 4.28, "least_unscreened_plasma_energy_over_polarisations_eV": 4.0, "polarisation_of_plasmon_and_onset": "along c", "lowest_plasmon_eV": 9.54, "interband_onset_eV": null, "reflectance_percent": {"450 nm": 46, "550 nm": 54, "633 nm": 57, "650 nm": 58}, "permittivity_at_633_nm": {"ε1": -6.1, "ε2": 11}, "interband_ε2": {"0.5 eV": 36, "0.75 eV": 38, "1 eV": 24, "1.25 eV": 27, "1.5 eV": 16, "2 eV": 11, "3 eV": 6.6, "5 eV": 4.0}, "plasmonic_quality_−ε1/ε2_at_633_nm": 0.55, "colour_CIELAB": {"L*": 79, "a*": 0, "b*": 8, "C*": 8}, "sunlight_absorbed_by_an_opaque_piece_percent": 39, "daylight_through_a_10_nm_film_percent": 41, "width_of_hyperbolic_range_eV": 0.0, "absorption_of_a_small_sphere_in_water_um2_per_um3": {"400 to 700 nm": 32, "700 to 1350 nm": 6.7}, "mean_interband_ε2_from_800_to_2500_nm": 29}, "ground_state": {"method": "r²SCAN", "program": "dft", "energy_above_hull_meV_per_atom": 102, "magnetic_order": "none"}, "notes_on_the_results": {"notes": ["The free electrons' plasma energy is 4.28 eV (4.0 across c and 4.8 along c). The plasmon is given for light polarised along c, where the crystal conducts best. That polarisation's ε₁ first rises through zero at 3.69 eV, but with an ε₂ of 4.3 that is too damped to count as a plasmon. With such a loss a zero counts only if its width is under a fifth of its energy, and this one's width is 1.74 eV. The lowest zero that is sharp, or has little loss, is the plasmon at 9.54 eV.", "Up to 8 eV, the mean ε₂ of the transitions between bands has local peaks of 43 at 0.6 eV and 4.8 at 5.6 eV. For light polarised along c, the ε₂ of the transitions between bands is already over 1 at 0.3 eV, the lowest energy that is looked at, so no onset is given. A clear window, in which it stays under 1 just above the plasmon, is looked for only where the plasmon lies under 5 eV.", "At 633 nm, depending on the polarisation, it reflects 61% across c and 51% along c, a contrast of 9 points by the unrounded values.", "The absorption of a small sphere of it in water has no strong, clear peak between 0.5 and 5 eV, but rises to 66 μm² per μm³ by 5 eV. The sphere's plasmon needs ε₁ near −3.5 and a small ε₂.", "From 4.52 eV to 5.12 eV, ε₁ is negative for one polarisation and positive for another, and that is the widest of several such stretches. But to count as hyperbolic it has to be larger in size than ε₂ in both, and no such range is 0.05 eV wide. Within that stretch it comes nearest at 4.68 eV, where ε is 0.67 + 3.7i across c and −0.88 + 4.5i along c."]}, "run_times": {"this_property": ["r²SCAN single point with independent-particle optics (7 atoms, 7×7×7 k-mesh, 126 bands, k·p interpolation between the k-points): 2.8 min on 4 vCPUs (Intel Xeon)."]}}